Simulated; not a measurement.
{"formula": "Zr2TiAl", "space_group": "Fm-3m", "property": "surface energy and work function", "of": {"face": "(1 1 1)", "terminations": ["Ti, with Zr at 0.99 Å beneath it as cut", "Zr, with Al at 0.99 Å beneath it as cut"]}, "method": {"name": "r²SCAN on a slab", "program": "dft", "known_error": "In our r²SCAN tests on four faces of Fe and Ni, work functions were 0.25 to 1.0 eV too low, and Fe's mean surface energy matched measurement; other magnets' are untested."}, "notes": ["The slab was started in the crystal's magnetic order, and no other was tried at the face.", "The surface stress is rough: in our test on one face of a metal, it went from 0.8 to 1.9 N/m with the mesh and the thickness.", "The moments are sizes, for each element's outermost atoms, however deep those lie. Each is within a sphere whose radius is about 0.4 of its atom's shortest bond, so a change in that bond at the face changes the value by that alone.", "The cut breaks 19.7 Zr–Ti (2.97 Å), 14.7 Ti–Al (3.43 Å), 14.7 Zr–Zr (3.43 Å) and 9.8 Zr–Al (2.97 Å) bonds per nm², for the two new faces together.", "The slab's two sides differ, so its energy and stress are their means, and any pair of numbers is in the order of the terminations.", "The slab is bare and stoichiometric. A learned potential (PET-OMat) chose its cut and starting positions, from which r²SCAN relaxed it, with its middle held. A reconstruction may have been missed, and no other thickness was tried.", "The remaining notes are on the crystal's structure and ground state.", "A real form can lie above another if it is made at high pressure or temperature. DFT can also misrank two forms, as r²SCAN puts rutile above anatase, and hcp Co above bcc.", "r²SCAN can give a metal moments that are too large, or that the real one lacks, and can choose the wrong order."], "caution": "The crystal's structure or ground state is in some doubt; see the notes after the results.", "structure": {"cell": {"a": 6.855}, "sites": [["Zr", "8c", 0.25, 0.25, 0.25], ["Ti", "4a", 0, 0, 0], ["Al", "4b", 0.5, 0.5, 0.5]], "relaxed_in": "r²SCAN", "starting_structure": "a calculated one from the Materials Project", "slab": {"atoms": 12, "thickness_A": 11.9, "surface_cell": {"a": 4.85, "b": 4.85, "gamma": 120.0}}}, "values": {"mean_surface_energy_J_per_m2": 1.96, "work_function_eV": [3.61, 2.98], "mean_tensile_surface_stress_averaged_over_directions_N_per_m": 1.5, "outer_atoms_move_out_from_slab_middle_A": [{"Ti": -0.12}, {"Zr": -0.16}], "moment_within_spheres_of_topmost_atoms_μB": [{"Ti": 1.79}, {"Ti": 1.37}], "their_moment_within_spheres_in_the_crystal_μB": [{"Ti": 1.61}, {"Ti": 1.61}]}, "ground_state": {"method": "r²SCAN", "program": "dft", "energy_above_hull_meV_per_atom": 69, "magnetic_order": "ferromagnetic"}, "notes_on_the_results": {"notes": ["Another cut of this face gives 1.93 J/m².", "Another cut of this face gives 1.94 J/m².", "The remaining notes are on the crystal's structure and ground state.", "Another structure of this formula, one from Alexandria in space group P4/mmm, lies 39 meV per atom below the crystal."]}, "run_times": {"this_property": ["The learned potential PET-OMat, first guess at the structure, which DFT may not use (4 atoms): 7 s on 4 vCPUs (Intel Xeon).", "The learned potential PET-OMat, screening and relaxations of candidate slabs, 3 runs (at most 96 atoms): from 20 s (1 face) to 72 s (8 faces) on 16 vCPUs, summing to 2.0 min.", "r²SCAN relaxation in a fixed cell, 5 runs (spin-polarised, cell with vacuum): from 34 s (12 atoms, 64 k-points, 4 steps) to 2.7 min (24 atoms, 40 k-points, 7 steps) on 16 vCPUs (Intel Xeon), summing to 8.4 min.", "r²SCAN single point, 6 runs (spin-polarised): from 36 s (12 atoms, 144 k-points, cell with vacuum) to 2.6 min (24 atoms, 84 k-points, cell with vacuum) on 16 vCPUs (Intel Xeon), summing to 8.8 min.", "r²SCAN single point, 3 runs (4 atoms, spin-polarised): from 1.8 min (2,448 k-points) to 3.6 min (2,592 k-points) on 4 vCPUs (Intel Xeon), summing to 7.2 min.", "Together these used 5.6 vCPU-hours.", "These runs were for 5 cuts of its faces together."]}}